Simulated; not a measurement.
{"formula": "Tl2BiSbTe4", "space_group": "P2/m", "property": "refractive index and optical absorption", "method": {"name": "r²SCAN+rVV10 by independent particles, moved to HSE06's gap, without excitons, local fields, phonons or spin–orbit coupling", "program": "dft", "known_error": "In our test on PbTe, whose gap spin–orbit coupling nearly closes, this method falsely made it a solar cell of 28% efficiency."}, "notes": ["The onsets share the error of HSE06's gap. In our tests on 56 compounds of Tl, Pb or Bi, HSE06 without spin–orbit coupling missed the measured gap by 0.5 eV on average, and was usually too wide.", "The remaining notes are on the crystal's structure and ground state.", "Without spin–orbit coupling, the gap in r²SCAN+rVV10 of a compound of Pb, Bi or Po can be far wider than the real one, as it is in PbTe and Bi₂Te₃.", "With spin–orbit coupling a gap in r²SCAN+rVV10 is usually too narrow, so it needn't be nearer the real one than the gap without."], "caution": "Some of these results are doubtful; see the notes after them.", "values": {"refractive_index_at_long_wavelengths": 5.12, "electronic_permittivity": 26.2, "refractive_index_at_589_nm": 6.95, "refractive_index_at_589_nm_by_polarisation": {"at 29° from a": 6.81, "at 47° from c": 7.08, "along b": 6.97}, "birefringence_at_long_wavelengths": 0.05, "birefringence_at_589_nm": 0.261, "abbe_number": null, "onset_of_direct_absorption_at_1_per_μm_eV": 0.9, "onset_above_band_gap_eV": 0.44, "onset_of_direct_absorption_at_10_per_μm_eV": 1.33, "direct_absorption_at_589_nm_per_μm": 110, "efficiency_of_an_ideal_solar_cell_0.5_μm_thick_by_direct_absorption_percent": 10.4}, "structure": {"cell": {"a": 7.76, "b": 4.48, "c": 8.24, "beta": 108.25}, "sites": [["Tl", "1a", 0, 0, 0], ["Tl", "1e", 0.5, 0.5, 0], ["Bi", "1f", 0, 0.5, 0.5], ["Sb", "1g", 0.5, 0, 0.5], ["Te", "2m", 0.2461, 0, 0.7246], ["Te", "2n", 0.2642, 0.5, 0.2782]], "relaxed_in": "r²SCAN+rVV10", "starting_structure": "a calculated one from the Materials Project"}, "ground_state": {"method": "r²SCAN+rVV10", "program": "dft", "energy_above_hull_meV_per_atom": 2, "magnetic_order": "none"}, "notes_on_the_results": {"notes": ["Spin–orbit coupling takes much of HSE06's gap, so this spectrum, which lacks it, may be far from the real one.", "Every transition is moved up by 0.12 eV, which makes the least direct gap 0.46 eV, as in HSE06. That is also its band gap.", "The transition across r²SCAN+rVV10's least direct gap, at Γ, is weak: its Kane energy 2|p|²/m is 0.91 eV, as a mean over polarisations. The first transition at that point whose mean Kane energy is 1 eV or more lies 0.64 eV higher.", "Direct absorption that is under 1 per μm, but can still matter in a thick piece, begins at the least direct gap of 0.46 eV.", "The polarisations' onsets lie close together: their spread, from where one reaches 1 per μm to where all do, is 0.06 eV.", "Up to 7 eV, the mean ε₂, smoothed by 0.1 eV, has peaks of 66 at 2.1 eV and 3.1 at 5.9 eV.", "Light of 589 nm lies above the direct gap, so the index there is the real part of a complex one, which we haven't tested and which can change fast with the wavelength. The mean index doesn't rise from 656 nm to 486, where it is 7.68 and 3.67, so it has no Abbe number.", "Sunlight (AM1.5G) offers 66.8 mA/cm² above the band gap of 0.46 eV, of which a film 500 nm thick on a mirror, with no reflection at its front, absorbs 55.4. With only the radiative loss of a perfect absorber with that gap, a film's efficiency would be 10.4%.", "If p, d or f levels of Tl, Bi, Sb and Te form a band edge, spin–orbit coupling mixes them, which can brighten a weak or forbidden transition, though not one that parity forbids.", "Spin–orbit coupling, which is left out, narrows the least direct gap by 0.30 eV, and may move the onsets by as much. A solar cell's efficiency could be far from this one.", "Spin–orbit coupling may invert these bands, which would make this spectrum's edge false."]}, "run_times": {"this_property": ["HSE06 single point with band energies (8 atoms, 54 k-points, bands at 2 k-points): 27 s on 16 vCPUs (AMD EPYC).", "r²SCAN+rVV10 single point with independent-particle optics (8 atoms, 120 k-points, 60-point k-mesh for the optics, 107 bands, k·p interpolation between the k-points): 2.2 min on 4 vCPUs (Intel Xeon).", "r²SCAN+rVV10 single point with independent-particle optics (8 atoms, 120 k-points, 1 k-point for the optics, 12 empty bands): 61 s on 4 vCPUs (Intel Xeon).", "Together these used 20 vCPU-minutes."]}}